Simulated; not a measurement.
{"formula": "Ba2NiSb2", "space_group": "Ibam", "property": "band gap", "method": {"name": "HSE06, without phonons or spin–orbit coupling", "program": "dft", "known_error": "In our tests HSE06 closed several narrow gaps, of up to 0.3 eV, and an optical one of 0.75 eV. A zero can also be false where the real crystal has a lower symmetry."}, "notes": ["The run keeps the crystal's symmetry, so it could miss a gap that needs orbitals or charges to order."], "caution": "The crystal's structure or ground state is in some doubt; see the notes after the results.", "structure": {"cell": {"a": 7.113, "b": 14.068, "c": 6.698}, "sites": [["Ba", "8j", 0.1921, 0.3606, 0], ["Ni", "4a", 0, 0, 0.25], ["Sb", "8j", 0.1851, 0.1014, 0]], "relaxed_in": "r²SCAN+rVV10", "starting_structure": "a calculated one from the Open Quantum Materials Database"}, "values": {"band_gap_eV": 0.0, "sizes_of_the_largest_moments_within_atomic_spheres_μB": {"Ni": 0.96}}, "ground_state": {"method": "r²SCAN+rVV10", "program": "dft", "energy_above_hull_meV_per_atom": 121, "band_gap_eV": 0.0, "band_gap_with_spin_orbit_eV": 0.0, "magnetic_order": "antiferromagnetic", "kind_of_order_is_decided_in_this_method": false}, "notes_on_the_results": {"notes": ["The remaining notes are on the crystal's structure and ground state.", "The magnetic order is undecided, since the lowest states are too close to rank with confidence. DFT often gives a metal weak moments that the real one lacks, so this one's may not be real."]}, "run_times": {"this_property": ["HSE06 single point with band energies (20 atoms, 15 k-points, bands at 13 k-points, spin-polarised): 3.0 min on 32 vCPUs (Intel Xeon)."]}}